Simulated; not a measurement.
{"formula": "Ca2Y2In3", "space_group": "R-3m", "property": "plasma frequency and Fermi velocity", "method": {"name": "r²SCAN", "program": "The DFT code and BoltzTraP2 26.3.1", "known_error": "In our tests on 28 metals, its plasma frequencies missed the measured ones by 13% in the median and were mostly too high, most of all in the magnets Fe and FeSn, at 1.7 and 2.6 times the measured."}, "notes": ["BoltzTraP2 interpolated the bands from 290 irreducible k-points. The sums over the Fermi surface are at 300 K, without spin–orbit coupling. The plasma frequency is Drude's, unscreened. All electrons are taken to have one mean free path λ, which isn't calculated. Correlations that make electrons heavier are left out."], "values": {"plasma_frequency_eV": 2.51, "rms_fermi_velocity_1e5_m_per_s": 3.17, "resistivity_times_mean_free_path_1e-16_ohm_m2": 27.8, "lowest_plasma_frequency_eV": 2.38, "highest_plasma_frequency_eV": 2.56, "resistivity_times_mean_free_path_along_best_axis_1e-16_ohm_m2": 26.2, "resistivity_times_mean_free_path_along_worst_axis_1e-16_ohm_m2": 31.4}, "structure": {"cell": {"a": 5.254, "c": 26.722}, "sites": [["Ca", "6c", 0, 0, 0.1286], ["Y", "6c", 0, 0, 0.3777], ["In", "3a", 0, 0, 0], ["In", "6c", 0, 0, 0.2516]], "relaxed_in": "r²SCAN", "starting_structure": "a calculated one from the Alexandria database"}, "ground_state": {"method": "r²SCAN", "program": "dft", "energy_above_hull_meV_per_atom": 95, "magnetic_order": "none"}, "notes_on_the_results": {"notes": ["The plasma frequency is 2.56 eV in the ab plane and 2.38 along c, with a root mean square of 2.51. On their own k-mesh, these sums have 0.73 states per eV and atom at the Fermi level.", "The resistivity times λ is 26.2 × 10⁻¹⁶ Ω m² in the ab plane and 31.4 along c, with a harmonic mean of 27.8."]}, "run_times": {"this_property": ["r²SCAN single point with band energies (7 atoms, 256 k-points, bands at 48 k-points): 26 s on 4 vCPUs (Intel Xeon).", "r²SCAN single point with band energies, 4 runs (7 atoms, 256 k-points): from 9 s (bands at 132 k-points) to 23 s (bands at 320 k-points) on 16 vCPUs (Intel Xeon), summing to 57 s.", "BoltzTraP2, band interpolation and Boltzmann transport, 3 runs (7 atoms): from 2 s (3 bands, 132 irreducible k-points) to 3 s (4 bands, 290 irreducible k-points) on 4 vCPUs (AMD EPYC), summing to 8 s.", "Together these used 17 vCPU-minutes."]}}